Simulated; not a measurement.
{"formula": "BiRuSe", "space_group": "P2_1/c", "property": "point defect", "of": {"defect": "O on Se's site"}, "method": {"name": "r²SCAN supercell at one k-point, searched from several starting structures in PBEsol, corrected for its size, and set against HSE06's band edges", "program": "VASP 6.6.1, with our DFT code for the band edges and the permittivity, and pydefect 0.10.1 for the correction"}, "notes": ["Charges from +2 to −2 were calculated, in a supercell of 48 atoms whose images lie 9.7 Å apart. There, at one mean-value k-point, away from Γ, VASP relaxed 16 defect structures with PBEsol, and then, with r²SCAN, the best at each charge that the defect held. A relaxation stops, often at its first step in the second functional, once it is predicted to gain under 4 meV more in the first or 8 meV in the second, and that gain is counted. One that runs out of steps may have up to 50 meV left. The size correction (after Kumagai and Oba) uses a static permittivity of 35 to 39 by axis.", "O₂ is taken as no richer than at 1000 K and 1 bar, and all else is at 0 K.", "The remaining notes are on the crystal's structure and ground state.", "Without spin–orbit coupling, the gap in r²SCAN of a compound of Pb, Bi or Po can be far wider than the real one, as it is in PbTe and Bi₂Te₃."], "caution": "Some of these results are doubtful; see the notes after them.", "values": {"host_band_gap_eV": 0.94, "stable_charges": [0], "further_charges_may_be_stable": true, "transition_levels": [], "formation_energy_with_fermi_level_at_valence_band_top_eV": {"0": 2.2, "-1": 3.19, "-2": 4.27}, "formation_energy_with_fermi_level_in_mid_gap_eV": 2.2, "growth_for_these_energies": {"favours_the_defect": "most", "chemical_potentials_from_elements_at_0_K_eV": {"O": -2.17, "Se": -0.9}, "in_equilibrium_with": ["elemental Bi", "elemental Ru", "solid Bi₂O₂Se from the Materials Project"]}}, "structure": {"cell": {"a": 6.55, "b": 6.444, "c": 6.568, "beta": 113.34}, "sites": [["Bi", "4e", 0.145, 0.1375, 0.3749], ["Ru", "4e", 0.2966, 0.5123, 0.3024], ["Se", "4e", 0.3524, 0.6356, 0.6761]], "relaxed_in": "r²SCAN", "starting_structure": "a calculated one, made by putting other elements into a structure from the Materials Project or the Crystallography Open Database and relaxing it with the learned potential PET-OMat"}, "ground_state": {"method": "r²SCAN", "program": "our DFT code", "energy_above_hull_meV_per_atom": 0, "magnetic_order": "none"}, "notes_on_the_results": {"notes": ["Aligned by the mean electrostatic potential, HSE06's valence-band top lies 0.33 eV below r²SCAN's, and its conduction-band bottom 0.13 eV above r²SCAN's, whose gap is 0.49 eV with the supercell's settings. These values leave out spin–orbit coupling, which narrows the ground state's gap by 0.05 eV. Unless it is said below, a deep level stays put while those edges move, so its depth changes by that edge's shift.", "The defect is neutral at every Fermi level, with no level in the gap. No negative state was found to be stable in the gap (though the crossing (0/−1) lies only 0.05 eV inside the conduction band). It isn't clear whether one of its orbitals shifts with a band edge from r²SCAN to HSE06, which leaves its donor level (between 0.64 and 0.94 eV below the conduction-band bottom) unsettled.", "At a charge of 0, it has 2 Ru at 2.06 to 2.12 Å and 1 Bi at 2.59 Å, where Se had 3 Ru at 2.44 to 2.49 Å and 1 Bi at 2.84 Å (of which 1 Ru is now 2.98 Å away), and lies 0.4 Å off the site.", "These further numbers aren't settled. A state at a charge of +2 isn't counted, since a carrier is too loosely held for this method to be trusted on its energy. If it is counted, then by r²SCAN's own states, at +2, +1, 0, −1 and −2, (+2/0) lies 0.11 eV above the valence-band top. A carrier in a wide orbital is counted from its band edge there, and moves with it from r²SCAN to HSE06. The energy of so spread a hole depends on the cell. At its one k-point, the perfect crystal's highest filled level lies 0.19 eV below the valence-band top.", "These numbers aren't settled, and are only for information. With the Fermi level at the valence-band top, the formation energy came out at 2.22 eV at a charge of +1.", "At a charge of −1 and −2, where it isn't stable, the last carriers may be the band's own, which only so small a cell holds near the defect. An electron that might trap itself beside it wasn't sought. Only the nearest neighbours are listed, so longer bonds may be left out."], "on_the_method": {"known_error": "This sort of defect wasn't checked systematically, but donors' levels deeper than 0.1 eV were 0.4 eV from measured ones on average, and anion vacancies' 0.6 eV; formation energies were 0.5 eV off for Schottky and Frenkel pairs, nearly all in halides, and a like calculation of neutral oxygen vacancies was 0.8 eV off."}}, "run_times": {"this_property": ["Our DFT code, r²SCAN single point (12 atoms, 40 k-points): 11 s on 4 vCPUs (AMD EPYC).", "Our DFT code, HSE06 single point with band energies (12 atoms, 64 k-points, bands at 6 k-points): 3.3 min on 16 vCPUs (AMD EPYC).", "Our DFT code, HSE06 single point (12 atoms, 64 k-points): 2.4 min on 16 vCPUs (AMD EPYC).", "Our DFT code, r²SCAN single point with band energies (12 atoms, 80 k-points, bands at 4 k-points): 16 s on 4 vCPUs (AMD EPYC).", "Our DFT code, r²SCAN DFPT Γ-point phonons, permittivity and Born charges with their ground state (12 atoms, 150 k-points, further k-points of its own for the field's response): 4.4 min on 16 vCPUs (AMD EPYC).", "pydefect, finite-size charge corrections, 17 runs: 2 s each on 4 vCPUs (AMD EPYC), summing to 34 s.", "Its runs, timed or not, include those on the perfect crystal, and any on an element, but not those behind its hull of competing phases."]}}